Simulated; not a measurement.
{"formula": "Pd2Te3", "space_group": "Pmmn", "property": "relaxed structure and formation energy", "method": {"name": "r²SCAN+rVV10", "program": "dft", "known_error": "On layered crystals in our tests, it missed measured formation enthalpies by 0.08 eV per atom and volumes by 1.9% on average. Its competing phases and elements may have used any of our builds. Put on one zero, their energies agreed within 0.13 meV per atom in nine of ten, but about one magnetic run in fifty ended in another state."}, "notes": ["A learned potential took the relaxation's first steps, and DFT finished it. No distortion of lower symmetry was looked for, except any that an order of spins or orbitals brings, so the crystal may be unstable against one.", "The values with spin–orbit coupling rest on a further run, with no atom moved. All the others leave it out.", "The hull is built from a list of measured and predicted phases of these elements, in the same method. Most of those were relaxed by a learned potential and then loosely by DFT, which in a few left the potential's cell as it was.", "In our tests the cohesive energies of 22 transition metals missed by 0.4 eV per atom on average, and a compound carries its elements' errors in proportion.", "A label such as Te1 counts that element's sites, in the structure's order.", "The formation energy is relative to fcc Pd (ferromagnetic in r²SCAN+rVV10, unlike the real metal; the moments lower that metal by about 10 meV per Pd atom) and trigonal Te.", "Without spin–orbit coupling, a narrow gap in r²SCAN+rVV10 of a compound of Sb, Te, Hg or Tl can be too wide as well as too narrow."], "caution": "Some of these results are doubtful; see the notes after them.", "structure": {"origin_choice": 2, "cell": {"a": 6.021, "b": 6.532, "c": 7.267}, "sites": [["Pd", "4c", 0, 0, 0], ["Te", "2a", 0.25, 0.25, 0.2021], ["Te", "4e", 0.25, 0.0386, 0.708]], "relaxed_in": "r²SCAN+rVV10", "before_relaxation": {"source": "a calculated one from the Open Quantum Materials Database", "space_group": "Pmmn", "origin_choice": 2, "cell": {"a": 6.126, "b": 6.478, "c": 7.255}, "sites": [["Pd", "4c", 0, 0, 0], ["Te", "2a", 0.25, 0.25, 0.2056], ["Te", "4e", 0.25, 0.0345, 0.7069]]}}, "values": {"formation_energy_eV_per_atom": -0.266, "energy_above_hull_meV_per_atom": 93, "cohesive_energy_eV_per_atom": 3.55, "band_gap_eV": 0.31, "gap_is_direct": false, "least_direct_gap_eV": 0.63, "density_g_per_cm3": 6.92, "volume_Å3_per_atom": 28.58, "magnetic_order": "none", "formation_energy_with_spin_orbit_eV_per_atom": -0.258, "band_gap_with_spin_orbit_eV": 0.31, "least_direct_gap_with_spin_orbit_eV": 0.64, "dimensions_of_bonding": 2, "is_polar": false, "nearest_neighbours_Å": {"Pd–Te": 2.61}, "neighbours": {"Pd": "4 Te (2 at 2.61 and 2 at 2.66 Å) and 4 Pd (2 at 3.01 and 2 at 3.27 Å)", "Te1": "4 Pd at 2.66 Å", "Te2": "2 Pd at 2.61 Å and 1 Te at 2.76 Å"}, "lowest_mixture_of_other_formulas": [{"formula": "PdTe2", "space_group": "P-3m1", "share_of_atoms": 0.75, "formation_energy_eV_per_atom": -0.349, "structure_is_from": "the Materials Project"}, {"formula": "Pd3Te2", "space_group": "R32", "share_of_atoms": 0.25, "formation_energy_eV_per_atom": -0.389, "structure_is_from": "OQMD"}], "energy_above_that_mixture_meV_per_atom": 93}, "notes_on_the_results": {"notes": ["With a gap as narrow as this crystal's, r²SCAN+rVV10 can put the wrong valley lowest, as it does in Ge.", "Through its 4 Te, Pd shares edges with 2 Pd, and corners with 4 Pd (Pd–Te–Pd 76 to 113°).", "The strongest bonds, judged by their lengths, form layers, and the shortest contact between those is Te–Te at 3.93 Å.", "Another structure of this formula, one from OQMD in space group P-3m1, lies 81 meV per atom below the crystal. That structure has a formation energy of −0.347 eV per atom and 23.2 Å³ per atom, and is listed with 10 atoms in its primitive cell. On its own mesh of k-points, that structure's gap is zero in r²SCAN+rVV10.", "No moments survive from a start with parallel spins.", "The band gap is indirect, from a point near k = (0.33, 0.33, 0) to the zone-boundary point k = (0.5, 0.5, 0.5). The least direct gap lies at Γ. Here k is in the reciprocal axes of the conventional cell."]}, "run_times": {"relaxation_and_ground_state": ["The learned potential PET-MAD, first guess at the structure, which DFT may not use (10 atoms): 9 s on 4 vCPUs (AMD EPYC).", "r²SCAN+rVV10 single point, 3 runs (10 atoms): from 12 s (48 k-points) to 29 s (36 k-points, spin-polarised) on 4 vCPUs (Intel Xeon), summing to 67 s.", "r²SCAN+rVV10 relaxation, 2 runs (10 atoms): 10 s (150 k-points, 2 steps) and 22 s (72 k-points, 7 steps) on 16 vCPUs (Intel Xeon).", "r²SCAN+rVV10 single point with band energies (10 atoms, 96 k-points, bands at 116 k-points): 11 s on 16 vCPUs (AMD EPYC).", "r²SCAN+rVV10 single point with band energies, 2 runs (10 atoms, 96 k-points): 16 s (bands at 7 k-points) and 26 s (bands at 26 k-points) on 4 vCPUs (Intel Xeon).", "r²SCAN+rVV10+SOC single point with band energies (10 atoms, 48 k-points, bands at 14 k-points): 13 s on 16 vCPUs (Intel Xeon).", "Together these used 23 vCPU-minutes."]}}